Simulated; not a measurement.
{"material": "amorphous SiO₂/largely crystalline HfO₂ with an oxide layer of 50% Ge and 50% La, at 3.6×10¹⁴ cations/cm²", "family": "thinner and thicker dipole layers between amorphous silica and largely crystalline hafnia", "design": {"dopant": "La", "codopant": "Ge", "share": 50, "cations": 4}, "added_cations_1e14_per_cm2": {"Ge": 1.81, "La": 1.81}, "method": "Learned potentials made this structure. NEP89 quenched the two films, and PET-MAD relaxed them, and then, with every mass set to 25 u, melted the middle of the stack at 5000 K, held it at 3200 K for 4.5 ps, cooled it to 1400 K in 9 ps and then to 100 K, and relaxed it. r²SCAN at 500 eV (PAW, Γ point, dipole correction) then relaxed it for up to 12 steps, towards 0.12 eV/Å. Atoms tagged 0 stayed where the potentials put them, and those tagged 2 moved as one body. The undoped stacks' and crystalline oxides' values were calculated beforehand in the DFT code, with the same PAW files. A threshold shift is the vacuum step of a blank, which is the same stack with a layer of HfO₂, less this stack's. The blank's layer has as many cations as this one. What HSE06 adds to the blank is taken from a blank with eight. No cell was tested for whether bonds still join the silica to the hafnia.", "check_against_measurements": "At this dose the method failed its check. With La, Al and Y, mean shifts from the blank were 0.165 V off, where predicting no shift gives 0.166, though the three came out in the measured order. From the stack with no layer, which wasn't the check's zero, they were 0.05 V off. The measured values were interpolated or scaled from other doses, and the other elements and quantities are unchecked at this one. No measured shift was compared for Ge. Measured with La alone, in other stacks: −55 mV for each 10¹⁴/cm² (Suarez-Segovia et al., IEEE Electron Device Letters), and −0.35 V from a cap of unknown dose (Sato et al., VLSI Symposium 2008).", "limits": "There is no silicon channel, gate metal or fixed charge, and the layer was put at the interface by hand. The potentials have no explicit long-range electrostatics. PET-MAD's energies favour large dipoles more than r²SCAN's do, so it probably exaggerates differences between layers. The slab's free faces can set its gap. The melt's height is fixed by an assumed volume for each oxide, which the added thickness mostly repeats.", "note": "This is one small glass. Its step scatters from glass to glass by 0.6 to 1.2 V, depending on the layer, so only the mean of many is a prediction. A state's shares are as the DFT code divides it among the atoms, and another division would give other shares.", "zero_of_the_shifts": "The blank only adds HfO₂ to HfO₂, which should shift nothing, yet its vacuum step lies 0.21 ± 0.05 V from that of the stack with no layer, for an unknown cause. So the zero of these shifts is unsure by about that much, and those from the blank were mostly more negative than the measured ones.", "threshold_shift_of_all_cells_V": {"mean": -0.225, "standard_error": 0.069, "cells": 127, "mean_from_the_stack_with_no_layer": -0.007}, "r2SCAN": {"vacuum_step_hafnia_less_silica_eV": -1.986, "slab_gap_eV": 4.104, "highest_filled_state_shares": {"O": 0.94, "Si": 0.04, "Hf": 0.0, "La": 0.02, "Ge": 0.0}, "lowest_empty_state_shares": {"O": 0.47, "Si": 0.0, "Hf": 0.51, "La": 0.02, "Ge": 0.0}, "threshold_shift_V": 0.03, "largest_force_left_eV_per_angstrom": 0.046, "dopants": {"Ge": {"effective_coordination_number": 3.9, "oxygen_bond_angstrom": 1.758, "share_of_its_oxygens_on_Si": 0.5, "share_of_its_oxygens_on_Hf": 0.62}, "La": {"effective_coordination_number": 4.99, "oxygen_bond_angstrom": 2.37, "share_of_its_oxygens_on_Si": 0.5, "share_of_its_oxygens_on_Hf": 0.67}}, "Si_O_Si_bridges": 41, "oxygens_on_one_Si": 14, "O_O_bonds": 0}, "structure_from_the_learned_potentials": {"cell_angstrom": [10.5, 10.5, 28.0], "elements": "O O O O O Si O Si O O O O Si O Si O Si O Si O O O O Si O Si Si Si O Si O O O Si O Si Si O Si Si O O Si O O Si O Si O O O O O O O Si Si O O O O Si O O O O O O Si O O Si O O O O Hf O Hf Hf Hf Hf O O O O O O O Hf O O O O O O Hf O Hf Hf O O O O O O Hf O O O O Hf O Hf O O O Hf O Hf O O O O Hf O O O O O Hf Hf Hf O O Hf Hf O O Hf O Hf Hf Hf O La Ge O O O O Ge O La O", "tags": "11101000101010011001111111101001000111111101001000110011101000000100001011211122222121222121112122121111212211212121222222112212221211111211211211111111111", "positions_angstrom": [[4.413, 0.943, 13.076], [2.459, 7.719, 9.974], [5.583, 5.383, 11.914], [7.817, 4.798, 8.039], [8.841, 3.206, 11.513], [1.522, 1.25, 6.288], [5.402, 3.393, 7.782], [4.64, 0.647, 6.419], [6.031, 9.389, 13.689], [2.52, 8.545, 5.468], [4.202, 4.587, 9.804], [1.077, 5.396, 6.769], [4.7, 10.288, 14.175], [9.558, 6.74, 8.0], [8.636, 4.002, 6.882], [8.237, 9.418, 9.576], [2.874, 7.387, 11.511], [3.071, 0.876, 6.174], [10.462, 2.067, 8.641], [4.34, 7.869, 11.963], [1.841, 8.023, 12.607], [7.428, 6.902, 9.454], [2.498, 3.415, 13.943], [1.282, 2.883, 12.978], [8.79, 10.45, 11.95], [2.169, 8.312, 14.172], [3.917, 6.357, 15.683], [1.106, 8.886, 6.185], [0.141, 2.354, 13.988], [4.436, 5.568, 5.787], [0.708, 10.421, 5.725], [0.498, 3.079, 9.795], [4.964, 9.688, 5.785], [10.241, 6.297, 6.58], [1.336, 2.779, 5.682], [4.725, 0.044, 9.453], [4.168, 4.811, 11.39], [9.56, 1.015, 9.448], [3.668, 1.731, 11.871], [8.403, 0.34, 10.359], [5.669, 9.225, 9.726], [9.549, 5.276, 10.164], [2.011, 4.146, 6.315], [2.911, 5.755, 11.714], [1.316, 8.785, 7.812], [4.153, 4.334, 8.266], [4.166, 3.288, 11.968], [5.995, 3.208, 6.257], [0.04, 7.7, 5.802], [4.352, 5.691, 7.407], [0.709, 4.1, 12.087], [7.176, 8.214, 11.654], [7.597, 3.036, 6.152], [9.241, 5.176, 5.913], [3.141, 10.12, 9.418], [10.117, 3.914, 10.882], [7.089, 8.394, 10.038], [9.753, 3.099, 7.623], [8.846, 8.574, 17.787], [5.626, 4.54, 5.393], [3.855, 8.33, 7.707], [4.02, 8.399, 6.077], [4.667, 7.1, 5.341], [5.421, 1.825, 5.653], [1.115, 1.322, 7.833], [4.481, 1.228, 10.571], [2.792, 3.655, 7.668], [5.012, 0.698, 8.003], [2.661, 8.774, 8.729], [3.067, 4.83, 5.273], [4.958, 0.6, 15.573], [8.626, 5.834, 8.968], [3.686, 4.745, 16.004], [3.855, 9.553, 17.531], [2.334, 2.088, 22.726], [0.611, 6.759, 17.354], [4.26, 8.127, 18.746], [6.347, 8.547, 18.497], [7.584, 8.486, 22.299], [2.332, 5.9, 21.204], [0.584, 8.487, 22.302], [0.584, 3.236, 22.301], [7.584, 7.013, 20.911], [0.776, 9.639, 17.735], [0.583, 9.738, 20.717], [7.282, 1.243, 13.866], [0.584, 1.764, 20.911], [5.835, 7.341, 22.725], [0.584, 4.488, 20.719], [7.588, 6.928, 18.462], [9.332, 9.78, 22.672], [0.881, 8.827, 14.96], [9.436, 6.124, 19.113], [2.676, 6.923, 14.865], [9.333, 2.088, 22.725], [9.309, 0.567, 19.117], [4.085, 8.486, 22.302], [7.583, 1.763, 20.911], [4.089, 0.955, 17.694], [5.833, 5.9, 21.203], [2.278, 5.027, 18.881], [10.343, 2.982, 17.915], [5.792, 6.13, 19.15], [8.628, 9.316, 14.588], [2.333, 7.339, 22.727], [5.354, 2.593, 17.238], [5.833, 0.65, 21.201], [9.334, 7.339, 22.727], [5.967, 3.525, 14.449], [2.377, 7.813, 19.287], [4.082, 4.486, 20.72], [0.57, 1.101, 18.31], [7.583, 9.737, 20.715], [0.518, 8.024, 18.824], [4.082, 9.736, 20.718], [5.281, 6.454, 14.798], [2.331, 9.781, 22.675], [2.333, 0.651, 21.202], [0.584, 7.014, 20.912], [9.334, 0.651, 21.2], [5.834, 2.09, 22.726], [5.833, 4.532, 22.677], [7.363, 5.928, 16.863], [2.601, 2.203, 16.719], [7.584, 3.235, 22.302], [4.084, 1.764, 20.912], [4.166, 6.826, 17.2], [4.083, 7.012, 20.915], [7.581, 4.487, 20.718], [2.331, 4.53, 22.678], [6.013, 7.174, 12.827], [9.334, 5.9, 21.202], [7.492, 10.252, 18.494], [7.622, 0.646, 16.769], [7.073, 1.209, 10.474], [9.967, 2.769, 15.801], [0.501, 4.941, 18.188], [9.333, 4.529, 22.675], [2.456, 1.019, 19.032], [6.53, 1.984, 15.682], [5.834, 9.781, 22.674], [6.954, 5.13, 15.089], [9.906, 9.418, 16.072], [4.084, 3.235, 22.303], [7.606, 6.108, 13.616], [4.44, 4.44, 18.358], [7.756, 10.124, 13.339], [2.058, 1.743, 12.057], [5.726, 0.638, 19.017], [8.154, 3.454, 15.755], [10.312, 0.883, 16.331], [2.447, 3.568, 15.646], [0.866, 4.29, 16.068], [6.783, 2.825, 12.059], [3.423, 9.34, 14.337]]}, "structure_after_r2SCAN": {"cell_angstrom": [10.5, 10.5, 28.0], "elements": "O O O O O Si O Si O O O O Si O Si O Si O Si O O O O Si O Si Si Si O Si O O O Si O Si Si O Si Si O O Si O O Si O Si O O O O O O O Si Si O O O O Si O O O O O O Si O O Si O O O O Hf O Hf Hf Hf Hf O O O O O O O Hf O O O O O O Hf O Hf Hf O O O O O O Hf O O O O Hf O Hf O O O Hf O Hf O O O O Hf O O O O O Hf Hf Hf O O Hf Hf O O Hf O Hf Hf Hf O La Ge O O O O Ge O La O", "tags": "11101000101010011001111111101001000111111101001000110011101000000100001011211122222121222121112122121111212211212121222222112212221211111211211211111111111", "positions_angstrom": [[4.537, 1.011, 13.092], [2.505, 7.737, 10.003], [5.653, 5.403, 11.855], [7.817, 4.798, 8.039], [8.956, 3.173, 11.555], [1.522, 1.25, 6.288], [5.402, 3.393, 7.782], [4.64, 0.647, 6.419], [6.157, 9.411, 13.672], [2.52, 8.545, 5.468], [4.183, 4.608, 9.802], [1.077, 5.396, 6.769], [4.863, 10.345, 14.174], [9.558, 6.74, 8.0], [8.636, 4.002, 6.882], [8.225, 9.432, 9.507], [2.953, 7.418, 11.534], [3.071, 0.876, 6.174], [10.462, 2.067, 8.641], [4.437, 7.88, 11.959], [1.967, 8.072, 12.66], [7.427, 6.899, 9.453], [2.639, 3.556, 13.93], [1.399, 3.0, 12.998], [8.872, 10.428, 11.883], [2.32, 8.385, 14.215], [4.142, 6.421, 15.688], [1.106, 8.886, 6.185], [0.279, 2.537, 14.055], [4.436, 5.568, 5.787], [0.708, 10.421, 5.725], [0.533, 3.069, 9.787], [4.964, 9.688, 5.785], [10.241, 6.297, 6.58], [1.336, 2.779, 5.682], [4.716, 0.04, 9.446], [4.218, 4.836, 11.378], [9.557, 1.016, 9.42], [3.741, 1.756, 11.892], [8.421, 0.328, 10.326], [5.663, 9.223, 9.717], [9.542, 5.251, 10.158], [2.011, 4.146, 6.315], [2.985, 5.787, 11.758], [1.316, 8.785, 7.812], [4.153, 4.334, 8.266], [4.247, 3.312, 11.952], [5.995, 3.208, 6.257], [0.04, 7.7, 5.802], [4.352, 5.691, 7.407], [0.808, 4.164, 12.049], [7.238, 8.258, 11.617], [7.597, 3.036, 6.152], [9.241, 5.176, 5.913], [3.129, 10.134, 9.399], [10.184, 3.922, 10.879], [7.094, 8.408, 9.999], [9.753, 3.099, 7.623], [9.179, 8.647, 17.725], [5.626, 4.54, 5.393], [3.855, 8.33, 7.707], [4.02, 8.399, 6.077], [4.667, 7.1, 5.341], [5.421, 1.825, 5.653], [1.115, 1.322, 7.833], [4.484, 1.21, 10.579], [2.792, 3.655, 7.668], [5.012, 0.698, 8.003], [2.661, 8.774, 8.729], [3.067, 4.83, 5.273], [5.205, 0.657, 15.556], [8.626, 5.834, 8.968], [3.937, 4.803, 15.99], [4.281, 9.586, 17.501], [2.732, 2.123, 22.693], [1.054, 6.807, 17.438], [4.66, 8.172, 18.722], [6.73, 8.592, 18.542], [7.981, 8.52, 22.266], [2.73, 5.934, 21.17], [0.981, 8.522, 22.268], [0.981, 3.27, 22.268], [7.982, 7.047, 20.878], [1.095, 9.75, 17.644], [0.98, 9.772, 20.683], [7.417, 1.251, 13.809], [0.982, 1.799, 20.878], [6.232, 7.376, 22.692], [0.982, 4.522, 20.685], [7.969, 6.973, 18.392], [9.729, 9.814, 22.639], [1.029, 8.909, 14.986], [9.761, 6.125, 19.078], [2.881, 7.02, 14.928], [9.73, 2.123, 22.692], [9.688, 0.614, 19.077], [4.482, 8.52, 22.269], [7.98, 1.798, 20.878], [4.44, 0.988, 17.664], [6.23, 5.934, 21.17], [2.688, 5.184, 18.96], [10.667, 3.074, 17.981], [6.206, 6.146, 19.107], [8.806, 9.376, 14.53], [2.731, 7.374, 22.694], [5.679, 2.625, 17.216], [6.23, 0.685, 21.167], [9.731, 7.374, 22.693], [6.201, 3.556, 14.437], [2.774, 8.013, 19.304], [4.479, 4.52, 20.687], [0.951, 1.189, 18.259], [7.98, 9.771, 20.682], [0.943, 8.176, 18.787], [4.479, 9.77, 20.684], [5.483, 6.502, 14.765], [2.728, 9.815, 22.642], [2.73, 0.685, 21.168], [0.981, 7.048, 20.879], [9.731, 0.686, 21.167], [6.231, 2.124, 22.692], [6.23, 4.566, 22.644], [7.682, 6.069, 16.751], [2.885, 2.288, 16.74], [7.981, 3.27, 22.268], [4.481, 1.798, 20.879], [4.489, 6.861, 17.195], [4.48, 7.047, 20.882], [7.979, 4.521, 20.685], [2.728, 4.565, 22.645], [6.116, 7.171, 12.779], [9.731, 5.935, 21.169], [7.857, 10.304, 18.472], [8.004, 0.642, 16.69], [7.097, 1.205, 10.48], [10.204, 2.927, 15.897], [0.894, 5.017, 18.272], [9.73, 4.564, 22.641], [2.833, 1.048, 19.006], [6.823, 2.02, 15.635], [6.231, 9.816, 22.641], [7.174, 5.19, 15.034], [10.058, 9.622, 16.035], [4.481, 3.27, 22.269], [7.747, 6.078, 13.488], [4.808, 4.507, 18.318], [7.873, 10.122, 13.288], [2.137, 1.798, 12.13], [6.109, 0.695, 18.981], [8.36, 3.523, 15.785], [10.643, 1.047, 16.308], [2.686, 3.633, 15.641], [1.154, 4.398, 16.136], [6.858, 2.873, 12.017], [3.56, 9.436, 14.362]]}, "run_times": ["melt and quench of 2 cells with the learned potential PET-MAD, 64 runs (155 atoms): 2,180 to 5,433 s each on 4 vCPUs (AMD EPYC, Intel Xeon).", "r²SCAN relaxation, 128 runs (155 atoms): 104 to 811 s each on 16 vCPUs (AMD EPYC, Intel Xeon).", "HSE06 single point, 4 runs (155 atoms): 494 to 588 s each on 16 vCPUs (AMD EPYC)."]}